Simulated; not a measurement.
{"formula": "Na3PrCl6", "space_group": "R3", "property": "refractive index and optical absorption", "method": {"name": "r²SCAN+rVV10 by independent particles, moved to HSE06's gap, without excitons, local fields, phonons or spin–orbit coupling", "program": "our DFT code", "known_error": "We have no test with 4f electrons held in the core, and in our tests on 54 other crystals with direct gaps over 1.2 eV, it missed the refractive index measured below the gap by 3% on average."}, "notes": ["The 4f electrons of Pr are held in the core, so every transition from or to them is missing, and the real crystal can absorb light below these onsets.", "The onsets rest on HSE06's gap, which is too narrow in such halides, and leave out excitons, which lower a real edge and so take back part of that error. In our tests on five, that gap lay from 1.5 eV under the measured edge of absorption to 0.3 above it.", "Coordinates of k are in the reciprocal axes of the conventional cell.", "The remaining notes are on the crystal's structure and ground state.", "Pr is calculated as trivalent, with its 4f electrons held in the core, so their moment and levels are left out. Its PAW file is pslibrary's, regenerated with an added f projector that was set by agreement with VASP.", "The gap in r²SCAN+rVV10 is usually too narrow, but the 4f levels that are left out, above all Pr's and Tb's, can really lie inside a wide gap, and make the real one narrower still."], "structure": {"cell": {"a": 6.992, "c": 18.769}, "sites": [["Na", "3a", 0, 0, 0], ["Na", "3a", 0, 0, 0.2013], ["Na", "3a", 0, 0, 0.4978], ["Pr", "3a", 0, 0, 0.697], ["Cl", "9b", 0.0036, 0.699, 0.6001], ["Cl", "9b", 0.0295, 0.3598, 0.7666]], "relaxed_in": "r²SCAN+rVV10", "starting_structure": "a calculated one from the Alexandria database"}, "values": {"refractive_index_at_long_wavelengths": 1.65, "electronic_permittivity": 2.73, "refractive_index_at_589_nm": 1.67, "refractive_index_at_589_nm_by_polarisation": {"across c": 1.68, "along c": 1.67}, "birefringence_at_long_wavelengths": 0.007, "birefringence_at_589_nm": 0.008, "abbe_number": 41, "onset_of_direct_absorption_at_1_per_μm_eV": 6.48, "onset_above_band_gap_eV": 0.07, "onset_of_direct_absorption_at_10_per_μm_eV": 6.59, "direct_absorption_at_589_nm_per_μm": 0, "efficiency_of_an_ideal_solar_cell_0.5_μm_thick_by_direct_absorption_percent": 0.0}, "ground_state": {"method": "r²SCAN+rVV10", "program": "our DFT code", "energy_above_hull_meV_per_atom": 54, "magnetic_order_without_4f_moments": "none"}, "notes_on_the_results": {"notes": ["Every transition is moved up by 0.90 eV, which makes the least direct gap 6.48 eV, as in HSE06. The band gap in HSE06 is 6.41 eV, and without phonons nothing is absorbed between the two.", "The transition across r²SCAN+rVV10's least direct gap, at the zone-boundary point k = (0, 0.5, 1), is weak: its Kane energy 2|p|²/m is 0.09 eV, as a mean over polarisations (0.03 across c and 0.20 along c). The first transition at that point whose mean Kane energy is 1 eV or more lies 0.59 eV higher.", "The polarisations' onsets lie close together: their spread, from where one reaches 1 per μm to where all do, is 0.02 eV.", "Up to 13 eV, the mean ε₂, smoothed by 0.1 eV, has peaks of 4.0 at 7.0 eV, 4.2 at 8.8 eV and 3.1 at 9.9 eV."]}, "run_times": {"this_property": ["Our DFT code, HSE06 single point with band energies (10 atoms, 25 k-points, bands at 4 k-points): 81 s on 16 vCPUs (Intel Xeon).", "Our DFT code, r²SCAN+rVV10 single point with independent-particle optics (10 atoms, 4×4×4 k-mesh, 97 bands, k·p interpolation between the k-points): 31 s on 4 vCPUs (Intel Xeon).", "Our DFT code, r²SCAN+rVV10 single point with independent-particle optics (10 atoms, 4×4×4 k-mesh, 1 k-point for the optics, 36 empty bands): 63 s on 4 vCPUs (Intel Xeon).", "Together these used 28 vCPU-minutes."]}}